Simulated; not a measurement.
{"material": "LaSe", "space_group": "Fm-3m (225)", "method": "Plane-wave PAW DFT in our DFT code, on a perfect, fully ordered crystal, which may really be disordered, or stable only at another pressure or temperature. The main method, r²SCAN, relaxed it at 0 K within its space group, and searched its primitive cell for a lower electronic or magnetic state. Its Fermi surface is in r²SCAN, PBEsol, LAK (the meta-GGA of Lebeda, Aschebrock and Kümmel), HSE06 and r²SCAN with spin–orbit coupling, all from that structure and any moments, with no further search. Spin–orbit coupling is left out unless it's named. The interpolated bands were cut into sheets at a row of energies, for a thermal mean at 295 K, and Chambers's formula was summed over the electrons' semiclassical orbits on them, without magnetic breakdown. Except in any section on phonons, the scattering isn't calculated. Every state is assumed to have either the same mean free path λ or the same relaxation time, whose size then cancels from the weak-field Hall coefficient.", "definitions": "The Hall tensor R is that of E = (R B) × J, and is negative for electrons. Its mean is a third of its trace. The Hall density is 1/|eR|, from that mean, and counts the carriers only for a single round pocket. ρλ is the resistivity times an equal path, and its mean is that of the mean conductivity. The Hall mobility is the size of the mean R over the mean resistivity, so in an anisotropic metal it mixes directions. It's left out where the anisotropy is extreme, or puts it above the mobility for every choice of axes. The ballistic conductance is per area of the named plane. x lies along a, y in the plane of a and b, and z at right angles to both.", "tests": "Our tests, as shares of a Hall tensor's largest component (or of 0.5e-10 m³/C, if that is more), for assumed scattering: in the main method, finer meshes and sheets moved about 4,000 metals' tensors at 0 K by a median 0.3%, about one in 100 by over 10%, and the worst by 56%. Our own sum over the triangles stands in for the orbits where the usual sheets failed, where ρλ differs over tenfold between directions, or where the tensors at 0 and 295 K lie very far apart. In PBEsol, VASP with BoltzTraP2 repeated 131 cells of up to 8 atoms within a median 2.5% for equal paths and 5% for equal times, though a tenth were over about 20% off, and the worst 73%. The finer settings moved the mean transverse magnetoresistance at 100 T nm by a median 0.3% of itself and up to 20%, where it's over 0.001%. HSE06's k-mesh is twice as coarse as the others', and neither it nor the phonons' meshes were tested.", "lab_check": "Our Hall coefficients missed their lab check, which was fixed beforehand for equal paths. In 15 nonmagnetic compounds at room temperature, two of them silicides and none an aluminide, the main method's differed from the measured ones by a median 59%, with one sign wrong, and 5 of 14 elements' signs were wrong too. For equal times the compounds' differed by 57%, with no sign wrong. With the phonons' own scattering they differed by 39%, with no sign wrong, in the 14 that gave a value. Most of the measurements are of films or were read off figures, and three doubtful ones were left out. Other studies of three of our worst misses, which we looked for only afterwards, differ from those used by up to tenfold and lie nearer to ours, so these figures may overstate our errors up to twofold.", "series": ["The La–Se system: Hall coefficients", "Crystals in Fm-3m with 1 Se and 1 X in the primitive cell: Hall coefficients", "Crystals in Fm-3m with 1 La and 1 X in the primitive cell: Hall coefficients"], "doubts": ["Dispersion may matter to its structure, and was left out, so any weakly bound layers or chains may lie too far apart."], "with_the_phonons'_scattering": {"method": "The linearised Boltzmann equation was solved at 295 K, at each functional's own 0 K lattice and without spin–orbit coupling, with harmonic phonons and their couplings from density-functional perturbation theory. It leaves out thermal expansion, anharmonicity, defects and all other scattering. The mean free path is ρλ over the resistivity, averaged over three axes.", "by_method": {"r²SCAN": {"Hall_coefficient_1e-10_m3_C": -3.3, "resistivity_uohm_cm": 22.6, "mean_free_path_nm": 5.45, "Hall_mobility_cm2_V_s": 15.0, "cell_lengths_A": [6.108, 6.108, 6.108]}, "PBEsol": {"Hall_coefficient_1e-10_m3_C": -3.2, "resistivity_uohm_cm": 17.7, "mean_free_path_nm": 6.73, "Hall_mobility_cm2_V_s": 18.0, "cell_lengths_A": [6.021, 6.021, 6.021]}, "RPBE": {"Hall_coefficient_1e-10_m3_C": -3.42, "resistivity_uohm_cm": 25.4, "mean_free_path_nm": 4.92, "Hall_mobility_cm2_V_s": 13.0, "cell_lengths_A": [6.16, 6.16, 6.16]}}, "the_resistivity's_lab_check": "This method missed its lab check. At room temperature the main method differed from the measured phonon-limited resistivities of 10 compounds by a factor of 1.6 on average (7 too low). Studies of one compound can differ by 70%. It differed from 16 less certain values, most of which include defects' resistance, by a factor of 1.9 on average (15 too low)."}, "Hall_coefficient_at_295_K_for_assumed_scattering_1e-10_m3_C": {"r²SCAN": {"equal_mean_free_paths": -2.87, "equal_relaxation_times": -3.14}, "PBEsol": {"equal_mean_free_paths": -2.94, "equal_relaxation_times": -3.14}, "LAK": {"equal_mean_free_paths": -2.77, "equal_relaxation_times": -3.14}, "HSE06": {"equal_mean_free_paths": -2.85, "equal_relaxation_times": -3.12}, "r²SCAN with spin–orbit coupling": {"equal_mean_free_paths": -2.85, "equal_relaxation_times": -3.15}}, "its_mean_for_equal_paths": {"sign": "All 5 methods with a value have it negative, though they share that assumption.", "range_across_methods_1e-10_m3_C": 0.17, "as_percent_of_their_mean_size": 6.0}, "from_that_mean": {"r²SCAN": {"sign": "as of electrons", "Hall_density_1e22_per_cm3": 2.18, "Hall_density_per_atom": 0.621, "Hall_mobility_for_each_nm_of_path_cm2_V_s": 2.33}, "PBEsol": {"sign": "as of electrons", "Hall_density_1e22_per_cm3": 2.12, "Hall_density_per_atom": 0.605, "Hall_mobility_for_each_nm_of_path_cm2_V_s": 2.39}, "LAK": {"sign": "as of electrons", "Hall_density_1e22_per_cm3": 2.26, "Hall_density_per_atom": 0.642, "Hall_mobility_for_each_nm_of_path_cm2_V_s": 2.24}, "HSE06": {"sign": "as of electrons", "Hall_density_1e22_per_cm3": 2.19, "Hall_density_per_atom": 0.624, "Hall_mobility_for_each_nm_of_path_cm2_V_s": 2.33}, "r²SCAN with spin–orbit coupling": {"sign": "as of electrons", "Hall_density_1e22_per_cm3": 2.19, "Hall_density_per_atom": 0.625, "Hall_mobility_for_each_nm_of_path_cm2_V_s": 2.31}}, "by_band_in_r²SCAN_for_equal_paths": {"about": "The bands near the Fermi level, upwards in energy, but for those with next to no part. Two that a screw axis sticks together on a face of the zone count as one.", "bands": [{"percent_of_the_conductivity": 100.0, "part_of_the_mean_Hall_coefficient_1e-10_m3_C": -2.86}]}, "magnetoresistance": {"about": "The rise of the resistivity in a field, in % and to no finer than 0.001, for equal paths. It depends only on the field times the path. A mean is over fields and currents along x, y and z. These values have no lab check.", "transverse_mean": {"r²SCAN": {"100 T nm": 0.21, "1000 T nm": 5.2}, "PBEsol": {"100 T nm": 0.18, "1000 T nm": 4.8}, "LAK": {"100 T nm": 0.25, "1000 T nm": 5.8}, "HSE06": {"100 T nm": 0.26, "1000 T nm": 5.5}, "r²SCAN with spin–orbit coupling": {"100 T nm": 0.21, "1000 T nm": 5.3}}, "longitudinal_mean": {"r²SCAN": {"100 T nm": 0.16, "1000 T nm": 2.1}, "PBEsol": {"100 T nm": 0.11, "1000 T nm": 1.5}, "LAK": {"100 T nm": 0.21, "1000 T nm": 2.5}, "HSE06": {"100 T nm": 0.2, "1000 T nm": 2.0}, "r²SCAN with spin–orbit coupling": {"100 T nm": 0.16, "1000 T nm": 2.1}}}, "Fermi_surface": {"r²SCAN": {"rho_lambda_1e-16_ohm_m2": 12.3, "mean_speed_1e5_m_s": 7.47, "ballistic_conductance_1e15_S_m2": {"(001)": 0.586, "(110)": 0.615, "(111)": 0.626}}, "PBEsol": {"rho_lambda_1e-16_ohm_m2": 12.3, "mean_speed_1e5_m_s": 6.95, "ballistic_conductance_1e15_S_m2": {"(001)": 0.582, "(110)": 0.617, "(111)": 0.628}}, "LAK": {"rho_lambda_1e-16_ohm_m2": 12.3, "mean_speed_1e5_m_s": 7.71, "ballistic_conductance_1e15_S_m2": {"(001)": 0.586, "(110)": 0.612, "(111)": 0.623}}, "HSE06": {"rho_lambda_1e-16_ohm_m2": 12.2, "mean_speed_1e5_m_s": 9.35, "ballistic_conductance_1e15_S_m2": {"(001)": 0.586, "(110)": 0.618, "(111)": 0.629}}, "r²SCAN with spin–orbit coupling": {"rho_lambda_1e-16_ohm_m2": 12.3, "mean_speed_1e5_m_s": 7.49, "ballistic_conductance_1e15_S_m2": {"(001)": 0.585, "(110)": 0.613, "(111)": 0.624}}}, "at_0_K": {"Hall_coefficient_1e-10_m3_C": {"r²SCAN": {"equal_mean_free_paths": -3.34, "equal_relaxation_times": -3.12}}, "largest_change_of_a_component_with_finer_meshes_and_sheets_in_r²SCAN": {"equal_mean_free_paths": {"1e-10_m3_C": 0.002, "percent_of_the_largest_component": 0.0}, "equal_relaxation_times": {"1e-10_m3_C": 0.001, "percent_of_the_largest_component": 0.0}}}, "copper_calculated_likewise": {"Hall_coefficient_at_295_K_1e-10_m3_C": {"with_the_phonons'_scattering": {"r²SCAN": -0.399, "PBEsol": -0.389, "RPBE": -0.477}, "equal_mean_free_paths": {"r²SCAN": -0.357, "PBEsol": -0.358, "LAK": -0.35, "HSE06": -0.375}, "equal_relaxation_times": {"r²SCAN": -0.452, "PBEsol": -0.453, "LAK": -0.444, "HSE06": -0.472}}, "transverse_magnetoresistance_at_100_T_nm_percent": {"r²SCAN": 0.027, "PBEsol": 0.027, "LAK": 0.027, "HSE06": 0.028}}, "structure_in_r²SCAN": {"conventional_cell": {"lengths_A": [6.1077, 6.1077, 6.1077], "angles_deg": [90.0, 90.0, 90.0]}, "primitive_vectors_A": [[0.0, 3.0539, 3.0539], [3.0539, 0.0, 3.0539], [3.0539, 3.0539, 0.0]], "fractional_sites": [["La", 0.0, 0.0, 0.0], ["Se", 0.5, 0.5, 0.5]]}, "run_times": ["r²SCAN relaxation of the crystal, with a search for lower electronic states, in our DFT code (2 atoms): 73 s on 32 vCPUs (Intel Xeon).", "r²SCAN Fermi sheets at 295 K, with their orbits in a magnetic field, in our DFT code (2 atoms): 25 s on 16 vCPUs (AMD EPYC 9R45).", "r²SCAN Fermi sheets at 0 K, with their orbits in a magnetic field, in our DFT code, 2 runs (2 atoms): 8 to 22 s each on 16 vCPUs (AMD EPYC 9755, Intel Xeon).", "PBEsol Fermi sheets at 295 K, with their orbits in a magnetic field, in our DFT code (2 atoms): 23 s on 16 vCPUs (AMD EPYC).", "LAK Fermi sheets at 295 K, with their orbits in a magnetic field, in our DFT code (2 atoms): 33 s on 16 vCPUs (AMD EPYC).", "HSE06 Fermi sheets at 295 K, with their orbits in a magnetic field, in our DFT code (2 atoms): 87 s on 16 vCPUs (Intel Xeon).", "r²SCAN with spin–orbit coupling Fermi sheets at 295 K, with their orbits in a magnetic field, in our DFT code (2 atoms): 54 s on 16 vCPUs (Intel Xeon).", "r²SCAN phonons and their Hall coefficient, in our DFT code (2 atoms): 143 s on 32 vCPUs (Intel Xeon).", "PBEsol relaxation of the crystal, with a search for lower electronic states, in our DFT code (2 atoms): 22 s on 32 vCPUs (AMD EPYC 9755).", "PBEsol phonons and their Hall coefficient, in our DFT code (2 atoms): 52 s on 32 vCPUs (AMD EPYC).", "RPBE relaxation of the crystal, with a search for lower electronic states, in our DFT code (2 atoms): 21 s on 32 vCPUs (Intel Xeon).", "RPBE phonons and their Hall coefficient, in our DFT code (2 atoms): 65 s on 32 vCPUs (AMD EPYC)."]}